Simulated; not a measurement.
{"formula": "Nd4V5Si4O22", "space_group": "P-1", "property": "Bader charges", "method": {"name": "r²SCAN+U (U = 1 eV on V), with Bader's analysis of the density", "program": "our DFT code", "known_error": "In our tests on ten compounds of lanthanides with 4f in the core, our DFT code's charge on the lanthanide was 0.03 to 0.08 e higher than VASP's, and no other element's differed by more."}, "notes": ["Sites are numbered by element in the order of the structure's list, and are given only where an element's atoms differ by 0.05 e or more.", "A Bader charge is not an oxidation state: in a salt it's usually smaller, and in an alloy it also counts how the atoms share the space.", "Our own script averages the atoms' charges, and gives any maximum of the density on a bond between two like atoms of a non-metal or metalloid to those atoms.", "The remaining notes are on the crystal's structure and ground state.", "Nd is calculated as trivalent, with its 4f electrons held in the core, so their moment and levels are left out. Its PAW file is pslibrary's, regenerated with an added f projector that was set by agreement with VASP.", "In our tests on oxides, the gap in r²SCAN with a U missed measured ones by 0.5 eV on average, and was about as often too wide as too narrow.", "r²SCAN+U can choose the wrong magnetic order, or give one to a crystal that really has none.", "With a U, an order of the d orbitals can distort a crystal far more than it really does."], "caution": "The crystal's structure or ground state is in some doubt; see the notes after the results.", "values": {"mean_charges_e": {"Nd": 2.28, "V": 2.02, "Si": 3.33, "O": -1.48}, "charges_of_unlike_sites_e": {"V1": 1.99, "V2": 2.03, "V3": 1.99, "V4": 2.11, "V5": 1.97, "O1": -1.54, "O2": -1.54, "O3": -1.27, "O4": -1.57, "O5": -1.31, "O6": -1.71, "O7": -1.31, "O8": -1.6, "O9": -1.58, "O10": -1.27, "O11": -1.57}, "mean_basin_volumes_Å3": {"Nd": 16.1, "V": 7.6, "Si": 2.7, "O": 13.4}}, "structure": {"cell": {"a": 5.614, "b": 7.236, "c": 11.041, "alpha": 80.16, "beta": 89.72, "gamma": 67.55}, "sites": [["Nd", "2i", 0.1332, 0.7125, 0.2568], ["Nd", "2i", 0.4152, 0.145, 0.251], ["V", "1a", 0, 0, 0], ["V", "1b", 0, 0, 0.5], ["V", "1c", 0, 0.5, 0], ["V", "1d", 0.5, 0, 0], ["V", "1e", 0.5, 0.5, 0], ["Si", "2i", 0.2011, 0.5921, 0.7293], ["Si", "2i", 0.3669, 0.2754, 0.5428], ["O", "2i", 0.0137, 0.4511, 0.1835], ["O", "2i", 0.0624, 0.8229, 0.6604], ["O", "2i", 0.1503, 0.7001, 0.0143], ["O", "2i", 0.2165, 0.1209, 0.5835], ["O", "2i", 0.2383, 0.0448, 0.868], ["O", "2i", 0.2466, 0.4367, 0.6348], ["O", "2i", 0.2723, 0.9557, 0.1297], ["O", "2i", 0.3233, 0.3747, 0.4009], ["O", "2i", 0.3298, 0.8441, 0.408], ["O", "2i", 0.3607, 0.2863, 0.0221], ["O", "2i", 0.4649, 0.548, 0.8079]], "relaxed_in": "r²SCAN+U (U = 1 eV on V)", "starting_structure": "a measured one from the Crystallography Open Database"}, "ground_state": {"method": "r²SCAN+U", "program": "our DFT code", "energy_above_hull_meV_per_atom": 0, "magnetic_order_without_4f_moments": "ferromagnetic", "kind_of_order_is_decided_in_this_method": false}, "notes_on_the_results": {"notes": ["The remaining notes are on the crystal's structure and ground state.", "The crystal's relaxation began in space group C2/m with 35 atoms in the primitive cell, and didn't keep that symmetry.", "The magnetic order is undecided, since the lowest states are too close to rank with confidence."]}, "run_times": {"this_property": ["Our DFT code, r²SCAN+U single point with Bader charges (70 atoms, 60 k-points, spin-polarised): 29 min on 16 vCPUs (AMD EPYC)."]}}